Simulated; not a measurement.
{"formula": "Sr2CuAuSb2", "space_group": "P-6m2", "property": "Mössbauer parameters", "of": {"nucleus": "121Sb"}, "method": {"name": "r²SCAN+rVV10", "program": "dft", "known_error": "In our tests its isomer shifts missed 16 measured ones by 0.5 mm/s on average, and its quadrupole couplings missed 83 measured ones of various elements, three of them Sb's, by 10% in the median."}, "notes": ["The parameters are for atoms at rest. Velocities are for the γ ray of 37.13 keV. The coupling is eQVzz, for the ground level's tabulated quadrupole moment Q of −543 mb (Stone, IAEA, INDC(NDS)-0833, 2021). A site's number counts its element's sites in the structure's order.", "The isomer shift is against InSb, from the density at the nucleus by a straight line that is fitted to the measured shifts of 16 sites. In our tests that line put InSb itself at +0.47 mm/s, and not at zero. How well it ranks similar crystals hasn't been tested.", "Spin–orbit coupling is left out, which can move the gradients at and beside Au and Sb. In our tests it moved some heavy elements' by next to nothing, and Bi's in Bi₂Se₃ by over half."], "caution": "The crystal's structure or ground state is in some doubt; see the notes after the results.", "values": {"sites": {"Sb1": {"isomer_shift_mm_per_s": 1.62, "quadrupole_coupling_mm_per_s": 7.75, "Vzz_1e21_V_per_m2": -17.7, "asymmetry": 0, "Vzz_axis": "along c"}, "Sb2": {"isomer_shift_mm_per_s": 1.84, "quadrupole_coupling_mm_per_s": 4.96, "Vzz_1e21_V_per_m2": -11.3, "asymmetry": 0, "Vzz_axis": "along c"}}, "mean_isomer_shift_mm_per_s": 1.73}, "structure": {"cell": {"a": 4.615, "c": 8.723}, "sites": [["Sr", "2g", 0, 0, 0.2485], ["Cu", "1c", "1/3", "2/3", 0], ["Au", "1f", "2/3", "1/3", 0.5], ["Sb", "1d", "1/3", "2/3", 0.5], ["Sb", "1e", "2/3", "1/3", 0]], "relaxed_in": "r²SCAN+rVV10", "starting_structure": "a calculated one from the Open Quantum Materials Database"}, "ground_state": {"method": "r²SCAN+rVV10", "program": "dft", "energy_above_hull_meV_per_atom": 14, "magnetic_order": "none"}, "notes_on_the_results": {"notes": ["By Löwdin's projections, Sb1's valence shell holds 1.51 s and 3.95 p electrons, of which the p orbital along the axis of Vzz holds 1.45 electrons, and the two across it 1.25 each on average; Sb2's valence shell holds 1.50 s and 4.10 p electrons, of which the p orbital along the axis of Vzz holds 1.45 electrons, and the two across it 1.33 each on average. These counts move charge from anions to cations, so they compare only between sites with like neighbours, and to about 0.03 electron. In our tests such counts followed large changes of a gradient, but not always those of about 10%. In a few test crystals an s electron was worth about −19 mm/s of shift, and a p electron +1.", "The remaining notes are on the crystal's structure and ground state.", "The crystal's relaxation began in space group P3m1 with 6 atoms in the primitive cell, and ended within 0.03 Å of the higher symmetry of space group P-6m2.", "The ground state's bands, in r²SCAN+rVV10, touch or overlap only slightly, and that functional can close a real gap."]}, "run_times": {"this_property": ["r²SCAN+rVV10 single point with electric field gradients, 2 runs (6 atoms): 15 s (3,087 k-points) and 15 s (1,536 k-points) on 16 vCPUs (AMD EPYC).", "r²SCAN+rVV10 single point (6 atoms, 726 k-points): 28 s on 4 vCPUs (AMD EPYC).", "Together these used 9.9 vCPU-minutes."]}}